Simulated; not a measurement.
{"formula": "AgSbS2", "space_group": "C2/c", "property": "electric field gradients and quadrupole couplings", "method": {"name": "r²SCAN", "program": "dft", "known_error": "In our tests on 74 crystals, 83 quadrupole couplings of various elements lay typically 10% from the measured ones, and within 25% four times in five, though small ones can be far off."}, "notes": ["The gradients are for atoms at rest. Vzz is the tensor's principal value of largest size. A coupling is the size of eQVzz/h, for the isotope's tabulated quadrupole moment Q (Stone, IAEA, INDC(NDS)-0833, 2021). A site's number counts its element's sites in the structure's order.", "Spin–orbit coupling is left out, which can move the gradients at and beside Sb. In our tests it moved some heavy elements' by next to nothing, and Bi's in Bi₂Se₃ by over half.", "The remaining notes are on the crystal's structure and ground state.", "r²SCAN puts Cu's and Ag's filled d levels too high, so such a compound's gap is typically 0.6 to 1.1 eV too narrow, and can close."], "caution": "The crystal's structure or ground state is in some doubt; see the notes after the results.", "structure": {"cell": {"a": 12.793, "b": 4.625, "c": 13.279, "beta": 98.63}, "sites": [["Ag", "4a", 0, 0, 0], ["Ag", "4e", 0, 0.4905, 0.25], ["Sb", "8f", 0.2452, 0.0247, 0.8722], ["S", "8f", 0.1088, 0.3076, 0.4142], ["S", "8f", 0.1439, 0.1522, 0.6991]], "relaxed_in": "r²SCAN", "starting_structure": "a measured one from the Crystallography Open Database"}, "values": {"sites": {"Ag1": {"Vzz_1e21_V_per_m2": -19.6, "asymmetry": 0.55}, "Ag2": {"Vzz_1e21_V_per_m2": -6.75, "asymmetry": 0.05}, "Sb": {"Vzz_1e21_V_per_m2": -23.8, "asymmetry": 0.3, "Vzz_axis": "at 47° to its shortest bond (to S)", "isotope": "121Sb", "quadrupole_coupling_size_MHz": 313, "highest_NQR_line_MHz": 92.1}, "S1": {"Vzz_1e21_V_per_m2": 10.0, "asymmetry": 0.47, "isotope": "33S", "quadrupole_coupling_size_MHz": 16.8, "highest_NQR_line_MHz": 8.69}, "S2": {"Vzz_1e21_V_per_m2": -10.7, "asymmetry": 0.73, "isotope": "33S", "quadrupole_coupling_size_MHz": 17.9, "highest_NQR_line_MHz": 9.71}}}, "ground_state": {"method": "r²SCAN", "program": "dft", "energy_above_hull_meV_per_atom": 0, "magnetic_order": "none"}, "notes_on_the_results": {"notes": ["By Löwdin's projections, Sb's p orbital along the axis of Vzz holds 0.98 electrons, and the two across it 0.74 each on average. These counts move charge from anions to cations, so they compare only between sites with like neighbours, and to about 0.03 electron. They can explain a change of tens of percent in a gradient, but no smaller one.", "The remaining notes are on the crystal's structure and ground state.", "Learned potentials relaxed some other structures of this formula and put them higher, and DFT didn't calculate them, so one may still be lower."]}, "run_times": {"this_property": ["r²SCAN single point with electric field gradients (16 atoms, 108 k-points): 12 s on 16 vCPUs (AMD EPYC).", "r²SCAN single point (16 atoms, 108 k-points): 23 s on 16 vCPUs (Intel Xeon).", "Together these used 9.3 vCPU-minutes."]}}